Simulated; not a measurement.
{"formula": "AgPSe2", "space_group": "P2_12_12_1", "property": "band gap", "method": {"name": "HSE06, without phonons or spin–orbit coupling, but for the values that name the coupling", "program": "dft", "known_error": "In our tests on 80 compounds of Cu or Ag, HSE06 missed the measured gap by 0.35 eV on average, and was usually too narrow."}, "notes": ["HSE06's band edges were sought on its k-mesh, at points where the ground state's bands lie at or near their edges, and where its own levels pointed to a narrower gap. So a place that symmetry doesn't fix is usually taken from those bands, and is only rough.", "Coordinates of k are in the reciprocal axes of the conventional cell."], "caution": "The crystal's structure or ground state is in some doubt; see the notes after the results.", "structure": {"cell": {"a": 4.744, "b": 6.946, "c": 12.394}, "sites": [["Ag", "4a", 0.0852, 0.0732, 0.3229], ["P", "4a", -0.0296, 0.8025, 0.6015], ["Se", "4a", 0.1618, 0.047, 1.0067], ["Se", "4a", 0.1666, 0.632, 0.7378]], "relaxed_in": "r²SCAN+rVV10", "starting_structure": "a calculated one from the Alexandria database"}, "values": {"band_gap_eV": 1.91, "gap_type": "indirect", "valence_top_at": "near k = (0.4, 0, 0)", "conduction_bottom_at": "Γ", "least_direct_gap_eV": 2.25, "least_direct_gap_at": "near k = (0.24, 0, 0)", "band_gap_with_spin_orbit_eV": 1.87}, "ground_state": {"method": "r²SCAN+rVV10", "program": "dft", "energy_above_hull_meV_per_atom": 117, "band_gap_eV": 1.33, "magnetic_order": "none"}, "notes_on_the_results": {"notes": ["The gap with spin–orbit coupling is HSE06's, less the 0.04 eV that the coupling takes from the gap in r²SCAN on this structure.", "The remaining notes are on the crystal's structure and ground state.", "The crystal's relaxation moved far from the starting structure."]}, "run_times": {"this_property": ["HSE06 single point with band energies (16 atoms, 48 k-points, bands at 2 k-points): 48 s on 32 vCPUs (AMD EPYC).", "r²SCAN single point, 2 runs (16 atoms): 12 s (24 k-points) and 35 s (96 k-points) on 4 vCPUs (AMD EPYC).", "r²SCAN single point with band energies (16 atoms, 24 k-points, bands at 48 k-points): 16 s on 16 vCPUs (AMD EPYC).", "r²SCAN single point with band energies, 3 runs (16 atoms, 24 k-points): from 22 s (bands at 7 k-points) to 26 s (bands at 23 k-points) on 4 vCPUs (AMD EPYC), summing to 72 s.", "r²SCAN+SOC single point with band energies (16 atoms, 24 k-points, with a search for the band edges over many further k-points): 2.5 min on 16 vCPUs (AMD EPYC).", "Together these used 77 vCPU-minutes.", "Of these, the runs added for a study of the band edges with spin–orbit coupling (methods run: r²SCAN, r²SCAN+SOC) used 52 vCPU-minutes.", "A calculation may also rest on runs that weren't added for it."]}}